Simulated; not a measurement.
{"formula": "Au8InGe2", "space_group": "C2/m", "property": "plasma frequency and Fermi velocity", "method": {"name": "r²SCAN", "program": "The DFT code and BoltzTraP2 26.3.1", "known_error": "In our tests on 28 metals, its plasma frequencies missed the measured ones by 13% in the median and were mostly too high, most of all in the magnets Fe and FeSn, at 1.7 and 2.6 times the measured."}, "notes": ["BoltzTraP2 interpolated the bands from 6697 irreducible k-points. The sums over the Fermi surface are at 300 K, without spin–orbit coupling. The plasma frequency is Drude's, unscreened. All electrons are taken to have one mean free path λ, which isn't calculated. Correlations that make electrons heavier are left out."], "caution": "The crystal's structure or ground state is in some doubt; see the notes after the results.", "values": {"plasma_frequency_eV": 5.03, "rms_fermi_velocity_1e5_m_per_s": 7.98, "resistivity_times_mean_free_path_1e-16_ohm_m2": 16.5, "lowest_plasma_frequency_eV": 4.8, "highest_plasma_frequency_eV": 5.21, "resistivity_times_mean_free_path_along_best_axis_1e-16_ohm_m2": 15.5, "resistivity_times_mean_free_path_along_worst_axis_1e-16_ohm_m2": 17.8}, "structure": {"cell": {"a": 18.298, "b": 3.467, "c": 6.751, "beta": 109.69}, "sites": [["Au", "4i", 0.0867, 0, 0.4222], ["Au", "4i", 0.1892, 0, 0.8695], ["Au", "4i", 0.3541, 0, 0.8462], ["Au", "4i", 0.4516, 0, 0.2762], ["In", "2a", 0, 0, 0], ["Ge", "4i", 0.2946, 0, 0.4114]], "relaxed_in": "r²SCAN", "starting_structure": "a calculated one from the Alexandria database"}, "ground_state": {"method": "r²SCAN", "program": "dft", "energy_above_hull_meV_per_atom": 94, "magnetic_order": "none"}, "notes_on_the_results": {"notes": ["The plasma frequency is 5.21 eV at 34° from [101], 5.07 along b and 4.80 at 17° from [10−1], with a root mean square of 5.03. On their own k-mesh, these sums have 0.28 states per eV and atom at the Fermi level.", "The resistivity times λ is 15.5 × 10⁻¹⁶ Ω m² at 31° from [101], 16.4 along b and 17.8 at 20° from [10−1], with a harmonic mean of 16.5.", "The remaining notes are on the crystal's structure and ground state.", "Started from a learned potential's guess instead, DFT relaxes the crystal into another form, with space group C2/m and 20.03 Å³ per atom, which is 17 meV per atom lower, and which the energy above the hull doesn't count."]}, "run_times": {"this_property": ["r²SCAN single point with band energies, 18 runs (11 atoms, 225 k-points): from 12 s (bands at 287 k-points) to 77 s (bands at 837 k-points) on 16 vCPUs, summing to 12 min.", "BoltzTraP2, band interpolation and Boltzmann transport, 4 runs (11 atoms, 6 bands): from 9 s (112 irreducible k-points) to 22 s (2,071 irreducible k-points) on 4 vCPUs (Intel Xeon), summing to 51 s.", "BoltzTraP2, band interpolation and Boltzmann transport (11 atoms, 6 bands, 6,697 irreducible k-points): 1.9 min on 32 vCPUs (AMD EPYC).", "Together these used 4.3 vCPU-hours."]}}